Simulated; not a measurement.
{"formula": "Sr2Np2O7", "space_group": "P2_1/m", "property": "a calculation that gave no result", "of": {"calculation": "the phonons' Boltzmann equation", "settings": {"functional": "r2SCAN", "temperature": 300, "grain": 100}}, "method": {"name": "the phonons' Boltzmann equation, for the crystal as relaxed in r²SCAN", "program": "dft"}, "notes": ["The remaining notes are on the crystal's structure and ground state.", "A partly filled 5f shell has several states in r²SCAN, and a calculation can end in one that is up to 0.1 eV per atom above the lowest, with another gap and another ranking of the magnetic orders.", "The ground state's moments on neptunium are the spins alone, without the orbital moments that spin–orbit coupling brings. The real moments on neptunium, and their order, may be quite different, or they may vanish.", "r²SCAN puts the filled 5f levels of neptunium too high and the empty ones too low, so the real gap may be much wider than r²SCAN's, as it was by 1.5 to 2 eV in our tests of three dioxides.", "With spin–orbit coupling a gap in r²SCAN is usually too narrow, so it needn't be nearer the real one than the gap without.", "r²SCAN can choose the wrong magnetic order, or give one to a crystal that really has none."], "caution": "The crystal's structure or ground state is in some doubt; see the notes after the results.", "structure": {"cell": {"a": 6.566, "b": 8.005, "c": 6.935, "beta": 110.72}, "sites": [["Sr", "2a", 0, 0, 0], ["Sr", "2e", 0.0151, 0.25, 0.4837], ["Np", "2d", 0.5, 0, 0.5], ["Np", "2e", 0.4881, 0.25, 0.9652], ["O", "2e", 0.172, 0.25, 0.8668], ["O", "2e", 0.4348, 0.25, 0.6061], ["O", "2e", 0.8112, 0.25, 0.0879], ["O", "4f", 0.1762, 0.522, 0.3974], ["O", "4f", 0.4572, 0.0459, 0.1725]], "relaxed_in": "r²SCAN", "starting_structure": "a guess, made by putting other elements into another crystal's structure, and relaxing or resizing it with learned potentials"}, "ground_state": {"method": "r²SCAN", "program": "dft", "energy_above_hull_meV_per_atom": 0, "magnetic_order": "antiferromagnetic"}, "notes_on_the_results": {"notes": ["The conductivity isn't settled, since the calculation of too many of the first displaced supercells failed.", "The remaining notes are on the crystal's structure and ground state.", "The ground state's band edges weren't searched for again with spin–orbit coupling, so its gap with that may be too wide."]}, "run_times": {"this_calculation": ["Drawing of randomly displaced supercells: 3 s on 4 vCPUs (AMD EPYC).", "r²SCAN single point, with its SCF unconverged, 4 runs (220 atoms, 4 k-points, spin-polarised): 27 to 98 min each on 32 vCPUs, summing to 3.8 h.", "r²SCAN single point, with its SCF unconverged, 3 runs (132 atoms, 2×2×2 k-mesh, spin-polarised): 42 min to 1.8 h each on 16 vCPUs (Intel Xeon), summing to 3.4 h.", "r²SCAN single point, out of memory, 3 runs (spin-polarised): from 1 s (220 atoms, 4 k-points) to 3 s (132 atoms, 2×2×2 k-mesh) on 32 vCPUs, summing to 5 s.", "r²SCAN single point (132 atoms, 2×2×2 k-mesh, spin-polarised): 2.8 h on 32 vCPUs (Intel Xeon).", "Together these used 265 vCPU-hours."]}}